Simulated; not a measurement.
{"title": "Selective deposition: binding and first reactions of PhCOOH [benzoic acid] on bare Ru(0001)", "notation": "A star marks what is bound to the surface.", "series": [{"series": "Selective deposition: PhCOOH [benzoic acid] on each surface", "what_changes": "the surface"}, {"series": "Selective deposition: each inhibitor on bare Ru(0001)", "what_changes": "the inhibitor"}], "method": {"slab": "The slab was cut from the bulk crystal, with 4 atomic layers. The lowest 2 are held at the bulk's places. For this record DFT relaxed all but the 32 held atoms of the slab's 64 (Ru₆₄), in a periodic cell of 10.79 by 10.79 Å at 120° (1.01 nm²) that is 27.5 Å high.", "dft": "Plane-wave PAW DFT, with a cutoff of 540 eV (around which the plane waves fade out), a 3×3 mesh of k-points shifted from Γ by 0.5 and 0.5 of a step, Gaussian smearing of 0.2 eV and a dipole correction. Each gas is one molecule in a box, at the same cutoff. Structures were converged on r²SCAN+rVV10's own forces, to 0.03 eV/Å unless a doubt says otherwise, by our optimiser, in which a learned potential only chooses the next point. Each energy is then a single point with a search for lower electronic states, magnetic ones included. The values in optB88-vdW, rev-vdW-DF2 and RPBE are such single points on r²SCAN+rVV10's structures, and not those methods' own minima or saddles. RPBE has no dispersion term, so can put a state that dispersion binds, as it does a large adsorbed molecule, far too high.", "search_for_poses": "Poses of the whole molecule were proposed by the learned potential PET-MAD-S 1.6.0 and another learned potential, from 240 starts and by brief heating. DFT relaxed 6 of the lowest. The bound state is the lowest that stayed whole, of those and of the reactions' own starts, and a lower one may exist.", "search_for_reactions": "The sorts of reaction were chosen by rule, from the molecule's groups and the face's sites. Each was searched with the potential PET-MAD (PET-MAD-S 1.6, learned from r²SCAN without spin), with D3(BJ) added, from many docked starts at a few sites of each kind and from the lowest poses, by climbing from half-made bonds and by driving them. DFT followed the likeliest paths of the likeliest sorts, going by their tops and by how firmly their products are held. A product is its own path's, and a lower one may lie at another site. A saddle has a negative curvature in DFT, and was followed down on both sides. No barrier was searched for between the gas, the bound state and a path's own start. A lower path, or another reaction altogether, may exist.", "warnings": "The optimiser's points go through the program's interface for dynamics, which can warn of a trajectory's energy whenever the search jumps to an unrelated structure. A real change of electronic state at a given structure shows against its single point, and is then listed as a doubt.", "states": "All of these are r²SCAN+rVV10's, unless a key names another method. An atom's number is its place in the cell, and a bonded neighbour is any atom within about 1.3 times the sum of the covalent radii, which at a saddle can be a mere contact. Energies count from the surface before the step, with any arriving gas far away. An imaginary wavenumber is from DFT's curvature along a direction that the optimiser's model gave, so its size is a lower limit. Where a molecule has no bound empty level, its LUMO is a state of its box. A d band's centre is taken from 10 eV below the Fermi level to 5 eV above. The dipole is the whole cell's, and is positive where its positive end is on top. Lists of vibrations hold the other atoms still, and so can give a smaller imaginary one. Positions are those of the molecule and the atoms that hold it, with the vacuum along +z."}, "known_errors": ["This method's transition states missed our check against measurements: r²SCAN+rVV10 put 18 of 19, mostly of small molecules on silicon and metals, lower against the gas than experiments do, and was off by 0.38 eV on average (76% of their mean size, or 3.7 decades in a rate at 250 °C), and rev-vdW-DF2 by 0.30 eV (59%). A second check judged r²SCAN+rVV10's mean errors by pass marks that we fixed beforehand. Its measurements are mostly of small molecules, and its desorptions mostly of weakly bound ones, near 200 K. The 55 free-energy barriers to desorption from metals were 22% off, mostly too high, which passes, but is no better than guessing one value for all (rev-vdW-DF2 was 30% off, mostly too low, and misses). Without Au and Ag r²SCAN+rVV10's error is 32%, which would miss. The 31 on bare oxides and graphite were 18% off, which passes (rev-vdW-DF2 was 29% off, and misses). The 20 prefactors of desorption were 1.5 decades off, mostly too high, which only just passes, but is no better than guessing one value for all. The 16 free-energy barriers to a first reaction on metals were 26% off, mostly too low, which misses (rev-vdW-DF2 was 26% off, mostly too low, and misses). The 14 free-energy barriers to a layer's decomposition on metals were 51% off, mostly too high, which misses, and is no better than guessing one value for all (rev-vdW-DF2 was 50% off, and misses). The worst was four times too high, in a perfect layer that left its fragments no free site, and 3 more layers gave no value. The 10 chances that a precursor reacts at a collision were 4.2 decades off, too high in 8, which misses, and is no better than guessing one value for all (rev-vdW-DF2 was 4.0 decades off, too high in 8, and misses). About half of those references are our estimates from the dose that saturates a face, whereas the calculation is for its best site. The 12 chances that H₂ or CH₄ reacts at a collision with a metal were 1.6 decades off, too high in 12, which passes (rev-vdW-DF2 was 1.0 decades off, too high in 10, and passes). The 43 full layers' densities were 27% off, which misses. On metals the outcome was right for 42 of 43 molecules that react on heating, and 18 of 27 that leave whole, which misses. Another 5 of its slowest cases hadn't ended. No rate was checked for a precursor of Mo, Ru or Hf, on a native oxide, or for any precursor on a layer.", "In r²SCAN+rVV10, 39 bound states moved by 0.02 eV on average (1% of the binding), and by 0.2 eV at most. The tops of 34 fastest reactions moved by 0.11 eV (11% of the barrier): four were lower by 0.1 to 0.5 eV, and three were higher, the worst by 0.8 and 1.2 eV. Once a slower reaction's top fell by 0.5 eV, which made it the fastest. Both searches share their potentials and their rules for sites, so they can miss the same path.", "Outside the rates, energies are electronic ones, extrapolated to no smearing, with no zero-point, thermal or entropy terms and no spin–orbit coupling. They hold for this slab and coverage, and the slab's size wasn't varied for this case.", "The face is one ideal slab, without steps, defects or impurities other than any that its description names, and it carries one such molecule in each cell.", "These are calculated steps on ideal slabs, and no forecast of whether or where a film grows, even where the methods agree. A rule that we built on such steps called 22 of 50 published cases of selective deposition rightly (44%), where always saying “no selectivity” gets 25."], "binding": {"value": {"quantity": "adsorption energy, which is negative where it binds. With its sign turned it's the barrier to desorption, if none lies in the way of adsorption", "eV": {"r²SCAN+rVV10": -3.45, "optB88-vdW": -2.57, "rev-vdW-DF2": -2.87, "RPBE": -0.38}, "agreement": "The slab's 3 methods with dispersion agree on the sign, and span 0.88 eV, or 26% of r²SCAN+rVV10's value. RPBE, without dispersion, has the same sign as r²SCAN+rVV10."}, "relaxed_poses_above_the_lowest_in_r²SCAN+rVV10_eV": "0.00, 0.00, 0.00, 0.24, 0.29, 0.29. These are the relaxations' own energies, before any search for a lower magnetic state.", "held_by": "4 bonds between its C and the face's Ru and 2 bonds between its O and the face's Ru", "shortest_distances_Å": {"its C to the face's Ru": 2.13, "its O to the face's Ru": 2.21}, "its_most_stretched_bond": "C–C, by 4%", "states": {"the surface alone": {"bonded_neighbours_Å": {"Ru57": "9 Ru at 2.57 to 2.70", "Ru62": "9 Ru at 2.57 to 2.70"}, "bader_charges_e": {"Ru57": -0.06, "Ru62": -0.06}, "work_function_eV": 5.15, "d_band_centres_from_the_fermi_level_eV": {"Ru57": -1.65, "Ru62": -1.65}, "dipole_e_Å": 0.02}, "the free molecule": {"bonded_neighbours_Å": {"O65": "C66 1.21", "C68": "C69 1.40, C73 1.40, C66 1.48", "C70": "H76 1.08, C69 1.39, C71 1.39"}, "bader_charges_e": {"O65": -1.22, "C68": -0.01, "C70": 0.0}, "homo_lumo_gap_eV": {"r²SCAN+rVV10": 4.55}}, "the bound molecule": {"bonded_neighbours_Å": {"Ru57": "C70 2.15, C69 2.49, 9 Ru at 2.60 to 2.77", "Ru62": "C68 2.13, 9 Ru at 2.56 to 2.76", "O65": "C66 1.26, Ru63 2.21", "C68": "C66 1.44, C73 1.45, C69 1.46, Ru62 2.13", "C70": "H76 1.08, C69 1.44, C71 1.44, Ru57 2.15"}, "bader_charges_e": {"Ru57": 0.11, "Ru62": 0.12, "O65": -1.21, "C68": -0.09, "C70": -0.1, "sum over the atoms from the gas": -0.77}, "work_function_eV": 4.03, "dipole_e_Å": 0.62}}, "vibrations": {"method": "r²SCAN+rVV10, harmonic, with imaginary wavenumbers written as negative", "moving_atoms": "C7H6O2", "zero_point_energy_less_the_reactants_eV": -0.11, "wavenumbers_per_cm": [3597, 3155, 3154, 3079, 3051, 3031, 1528, 1442, 1426, 1398, 1370, 1344, 1279, 1247, 1163, 1132, 1109, 1016, 993, 965, 915, 873, 866, 847, 765, 760, 708, 662, 600, 575, 564, 556, 506, 495, 478, 370, 282, 274, 252, 248, 221, 161, 106, 88, 80]}, "positions_Å": "Ru51 9.48 5.47 12.31; Ru57 6.70 0.77 12.36; Ru61 9.47 0.77 12.36; Ru62 8.10 3.14 12.27; Ru63 6.70 5.47 12.34; O65 6.87 5.15 14.52; C66 7.93 4.48 14.46; O67 9.14 5.15 14.64; C68 8.03 3.04 14.40; C69 6.80 2.27 14.34; C70 6.84 0.84 14.51; C71 8.11 0.17 14.47; C72 9.34 0.91 14.52; C73 9.30 2.34 14.37; H74 8.90 6.09 14.78; H75 5.88 2.79 14.62; H76 5.99 0.33 14.93; H77 8.15 -0.88 14.76; H78 10.23 0.45 14.94; H79 10.20 2.91 14.64"}, "reactions": [{"sort": "scission of its O–H bond", "equation": "PhCOOH → C₇H₅O₂* + H*, by O–H scission", "reacting_bonds": {"where_the_path's_search_began": "with the molecule's H brought to a Ru atom bonded to nine Ru, and its O to a Ru atom bonded to nine Ru", "bonds_to_break": ["O67–H74"], "pairs_that_the_search_drew_together": ["H74–Ru54", "O65–Ru49"]}, "outcome": "One saddle was found on the path.", "values": [{"quantity": "barrier, from the bound molecule to the highest saddle", "eV": {"r²SCAN+rVV10": 0.51, "optB88-vdW": 0.51, "rev-vdW-DF2": 0.46, "RPBE": 0.52}, "agreement": "The slab's 3 methods with dispersion span 0.05 eV, or 10% of r²SCAN+rVV10's value."}, {"quantity": "energy of the highest saddle, from the reactants apart", "eV": {"r²SCAN+rVV10": -2.94, "optB88-vdW": -2.07, "rev-vdW-DF2": -2.41, "RPBE": 0.14}, "agreement": "The slab's 3 methods with dispersion agree on the sign, and span 0.87 eV, or 30% of r²SCAN+rVV10's value. RPBE, without dispersion, has the opposite sign to r²SCAN+rVV10."}, {"quantity": "reaction energy with all the products on the surface, from the reactants apart", "eV": {"r²SCAN+rVV10": -4.18, "optB88-vdW": -3.22, "rev-vdW-DF2": -3.54, "RPBE": -0.96}, "agreement": "The slab's 3 methods with dispersion agree on the sign, and span 0.96 eV, or 23% of r²SCAN+rVV10's value. RPBE, without dispersion, has the same sign as r²SCAN+rVV10."}], "states": [{"state": "the path's start", "is": "a minimum", "energy_eV": -3.45, "lengths_Å": {"O67–H74": 0.98, "H74–Ru54": 2.61, "O65–Ru49": 2.21}, "bonded_neighbours_Å": {"Ru49": "O65 2.21, 9 Ru at 2.57 to 2.78", "Ru54": "O67 2.38, 9 Ru at 2.55 to 2.78", "O65": "C66 1.26, Ru49 2.21", "O67": "H74 0.98, C66 1.39, Ru54 2.38", "H74": "O67 0.98"}, "bader_charges_e": {"Ru49": 0.15, "Ru54": 0.06, "O65": -1.21, "O67": -1.15, "H74": 0.61, "sum over the atoms from the gas": -0.77}, "work_function_eV": 4.03, "dipole_e_Å": 0.62, "other_bonds_since_the_reactants": "Ru50–C68, Ru51–C72, Ru54–O67, Ru62–C69 and Ru62–C70 formed"}, {"state": "the saddle", "is": "a saddle", "energy_eV": -2.94, "lengths_Å": {"O67–H74": 1.31, "H74–Ru54": 1.93, "O65–Ru49": 2.14}, "imaginary_wavenumber_per_cm": 1391, "bonded_neighbours_Å": {"Ru49": "O65 2.14, 9 Ru at 2.56 to 2.79", "Ru54": "H74 1.93, O67 2.26, 9 Ru at 2.55 to 2.79", "O65": "C66 1.27, Ru49 2.14", "O67": "C66 1.33, Ru54 2.26", "H74": "Ru54 1.93"}, "bader_charges_e": {"Ru49": 0.19, "Ru54": 0.1, "O65": -1.19, "O67": -1.11, "H74": 0.22, "sum over the atoms from the gas": -0.97}, "work_function_eV": 4.36, "dipole_e_Å": 0.44, "other_bonds_since_the_reactants": "Ru50–C68, Ru50–C69, Ru50–C73, Ru51–C71, Ru51–C72 and Ru62–C70 formed"}, {"state": "the path's end", "is": "a minimum", "energy_eV": -4.18, "lengths_Å": {"O67–H74": 3.45, "H74–Ru54": 3.28, "O65–Ru49": 2.11}, "bonded_neighbours_Å": {"Ru49": "O65 2.11, 9 Ru at 2.58 to 2.74", "Ru54": "O67 2.11, 9 Ru at 2.58 to 2.74", "O65": "C66 1.29, Ru49 2.11", "O67": "C66 1.29, Ru54 2.11", "H74": "Ru58 1.89, Ru57 1.90, Ru53 1.90"}, "bader_charges_e": {"Ru49": 0.21, "Ru54": 0.22, "O65": -1.17, "O67": -1.17, "H74": -0.28, "sum over the atoms from the gas": -1.43}, "work_function_eV": 4.48, "dipole_e_Å": 0.37, "other_bonds_since_the_reactants": "Ru50–C68, Ru50–C69, Ru50–C73, Ru51–C72, Ru53–H74, Ru54–O67, Ru57–H74, Ru58–H74 and 1 more formed"}], "vibrations_at_its_top": {"method": "r²SCAN+rVV10, harmonic, with imaginary wavenumbers written as negative", "moving_atoms": "C7H6O2", "zero_point_energy_less_the_reactants_eV": -0.3, "wavenumbers_per_cm": [3156, 3151, 3108, 3024, 3018, 1440, 1437, 1415, 1395, 1366, 1346, 1272, 1234, 1136, 1119, 1102, 1061, 994, 982, 921, 886, 875, 870, 851, 770, 763, 711, 683, 618, 583, 565, 530, 495, 487, 372, 307, 287, 267, 257, 253, 230, 116, 98, 81, -1398]}, "positions_Å": {"the saddle": "Ru49 1.33 0.73 12.32; Ru50 0.02 3.11 12.28; Ru51 -1.35 5.49 12.37; Ru54 2.73 3.15 12.30; Ru62 -2.72 3.10 12.35; O65 1.21 0.96 14.45; C66 1.29 2.23 14.44; O67 2.46 2.84 14.53; C68 0.07 3.06 14.40; C69 -1.23 2.41 14.35; C70 -2.44 3.16 14.50; C71 -2.36 4.60 14.50; C72 -1.10 5.27 14.52; C73 0.11 4.50 14.35; H74 3.32 2.14 13.83; H75 -1.25 1.34 14.60; H76 -3.31 2.68 14.94; H77 -3.24 5.16 14.82; H78 -1.04 6.27 14.94; H79 1.06 4.98 14.61", "the path's end": "Ru49 1.35 0.75 12.33; Ru50 0.00 3.11 12.27; Ru51 -1.35 5.49 12.36; Ru53 4.06 0.76 12.31; Ru54 2.71 3.13 12.33; Ru57 -4.07 0.76 12.32; Ru58 5.39 3.12 12.31; Ru62 -2.72 3.11 12.34; O65 1.30 1.07 14.42; C66 1.33 2.36 14.39; O67 2.43 3.03 14.41; C68 0.05 3.10 14.38; C69 -1.22 2.40 14.35; C70 -2.46 3.11 14.50; C71 -2.44 4.54 14.50; C72 -1.21 5.27 14.51; C73 0.03 4.54 14.35; H74 5.39 1.57 13.40; H75 -1.20 1.33 14.59; H76 -3.31 2.59 14.92; H77 -3.35 5.06 14.80; H78 -1.18 6.26 14.94; H79 0.96 5.05 14.60"}}, {"sort": "scission of one of its C–H bonds", "equation": "PhCOOH → C₇H₅O₂* + H*, by C–H scission", "reacting_bonds": {"where_the_path's_search_began": "at a C bonded to two C and one H, over one Ru atom", "bonds_to_break": ["C69–H75"], "pairs_that_the_search_drew_together": ["H75–Ru61", "C69–Ru61"]}, "outcome": "One saddle was found on the path.", "values": [{"quantity": "barrier, from the bound molecule to the highest saddle", "eV": {"r²SCAN+rVV10": 0.88, "optB88-vdW": 0.91, "rev-vdW-DF2": 0.86, "RPBE": 0.89}, "agreement": "The slab's 3 methods with dispersion span 0.05 eV, or 6% of r²SCAN+rVV10's value."}, {"quantity": "energy of the highest saddle, from the reactants apart", "eV": {"r²SCAN+rVV10": -2.57, "optB88-vdW": -1.66, "rev-vdW-DF2": -2.01, "RPBE": 0.51}, "agreement": "The slab's 3 methods with dispersion agree on the sign, and span 0.91 eV, or 35% of r²SCAN+rVV10's value. RPBE, without dispersion, has the opposite sign to r²SCAN+rVV10."}, {"quantity": "reaction energy with all the products on the surface, from the reactants apart", "eV": {"r²SCAN+rVV10": -3.17, "optB88-vdW": -2.2, "rev-vdW-DF2": -2.56, "RPBE": -0.03}, "agreement": "The slab's 3 methods with dispersion agree on the sign, and span 0.97 eV, or 31% of r²SCAN+rVV10's value."}], "states": [{"state": "the saddle", "is": "a saddle", "energy_eV": -2.57, "lengths_Å": {"C69–H75": 1.67, "H75–Ru61": 1.67, "C69–Ru61": 2.06}, "imaginary_wavenumber_per_cm": 913, "bonded_neighbours_Å": {"Ru61": "H75 1.67, C69 2.06, 9 Ru at 2.69 to 2.74", "C69": "C70 1.45, C68 1.48, Ru61 2.06, Ru62 2.37, Ru50 2.42", "H75": "Ru61 1.67"}, "bader_charges_e": {"Ru61": 0.11, "C69": -0.22, "H75": -0.04, "sum over the atoms from the gas": -0.9}, "work_function_eV": 4.08, "dipole_e_Å": 0.59, "other_bonds_since_the_reactants": "Ru49–O65, Ru50–C68, Ru50–C69, Ru50–C73, Ru51–C72, Ru62–C69, Ru62–C70 and Ru62–C71 formed"}, {"state": "the path's end", "is": "a minimum", "energy_eV": -3.17, "lengths_Å": {"C69–H75": 2.98, "H75–Ru61": 1.81, "C69–Ru61": 2.07}, "bonded_neighbours_Å": {"Ru61": "H75 1.81, C69 2.07, 9 Ru at 2.66 to 2.76", "C69": "C70 1.46, C68 1.47, Ru61 2.07, Ru62 2.37, Ru50 2.40", "H75": "Ru61 1.81, Ru60 1.91, Ru64 1.94"}, "bader_charges_e": {"Ru61": 0.23, "C69": -0.26, "H75": -0.26, "sum over the atoms from the gas": -1.19}, "work_function_eV": 4.17, "dipole_e_Å": 0.54, "other_bonds_since_the_reactants": "Ru49–O65, Ru50–C68, Ru50–C69, Ru50–C73, Ru51–C72, Ru54–O67, Ru60–H75, Ru62–C69 and 3 more formed"}]}], "rates": {"about": "Rates are by transition-state theory, from each named method's energies on r²SCAN+rVV10's structures, with a value for each temperature. The spread is the range of the methods' logarithms. rev-vdW-DF2 and optB88-vdW are close kin, so their agreement shows little. Gases are ideal, with their translation, rigid rotation, symmetry number and spin. Calculated vibrations are r²SCAN+rVV10's harmonic ones, of the whole molecule and of the surface's light atoms that it engages. A small imaginary one counts as real, and any under 50 cm⁻¹ is raised to that. Estimated vibrations come from a rule of ours, which turns a gas's rigid motions into soft vibrations and is fitted to calculated ones, so their prefactors are only typical ones. On 919 calculated states, most of them outside that fit, it misses the free energy's thermal part by 12% on average (about 13-fold in a rate at 280 °C), and by far more with bulky ligands, so it's shifted to match a like calculated state where there is one. Every site is taken to cover 0.2 nm², to match the calculated one, to ignore its neighbours and to trap each molecule that strikes it while it's empty. Desorption follows from that by detailed balance. “At once” marks a constant over kT/h, about 10¹³ s⁻¹, where this theory fails and no spread is given. A reaction's rate is how fast an unreacted site is converted for good, if that were its only reaction. A product can fall back until its by-product leaves, or until a further step uses it up, which is assumed to take a second. Only the time that a site spends unreacted is counted, so a rate can exceed that step's. An H atom that splits off an arriving molecule on a metal is assumed not to return. The rate includes the wait for a molecule, so it can't exceed the collisions, and methods that all reach that limit may still differ on the barrier. Tunnelling, other conformers and a weakly bound molecule's free gliding are left out, so the spread isn't the whole error. These are single steps on an ideal face, and not rates of growth.", "celsius": [150, 250, 350, 450], "gas_pressure_Pa": 10, "log10_collisions_with_a_site_per_second": [4.4, 4.3, 4.3, 4.2], "the_whole_molecule": {"vibrations": "calculated", "entropy_of_adsorption_J_per_mol_K_at_250_C_and_1_bar": -217, "desorption": {"log10_prefactor_per_second_at_250_C": 19.4, "arrhenius_activation_energy_eV_at_250_C": {"r²SCAN+rVV10": 3.49, "rev-vdW-DF2": 2.91, "optB88-vdW": 2.61}, "log10_rate_constant_per_second": {"r²SCAN+rVV10": [-22.2, -14.2, -8.8, -5.0], "rev-vdW-DF2": [-15.2, -8.6, -4.1, -0.9], "optB88-vdW": [-11.7, -5.7, -1.7, 1.2], "spread": [10.5, 8.5, 7.1, 6.2]}}, "log10_share_of_sites_taken_if_it_did_not_react": {"r²SCAN+rVV10": [0.0, 0.0, 0.0, 0.0], "rev-vdW-DF2": [0.0, 0.0, 0.0, 0.0], "optB88-vdW": [0.0, 0.0, 0.0, 0.0], "spread": [0.0, 0.0, 0.0, 0.0]}}, "reactions": [{"equation": "PhCOOH → C₇H₅O₂* + H*, by O–H scission", "vibrations": "calculated", "over_its_transition_state_from_the_bound_molecule": {"log10_prefactor_per_second_at_250_C": 12.9, "arrhenius_activation_energy_eV_at_250_C": {"r²SCAN+rVV10": 0.35, "rev-vdW-DF2": 0.3, "optB88-vdW": 0.34}, "log10_rate_constant_per_second": {"r²SCAN+rVV10": [8.8, 9.5, 10.1, 10.5], "rev-vdW-DF2": [9.4, 10.0, 10.5, 10.8], "optB88-vdW": [8.8, 9.6, 10.1, 10.5], "spread": [0.6, 0.5, 0.4, 0.3]}}, "log10_reverse_rate_constant_per_second": {"r²SCAN+rVV10": [-1.2, 1.6, 3.5, 4.9], "rev-vdW-DF2": [0.2, 2.8, 4.5, 5.7], "optB88-vdW": [0.0, 2.5, 4.3, 5.6], "spread": [1.4, 1.2, 1.0, 0.8]}, "log10_chance_that_a_colliding_molecule_reacts_before_it_leaves": {"r²SCAN+rVV10": [0.0, 0.0, 0.0, 0.0], "rev-vdW-DF2": [0.0, 0.0, 0.0, 0.0], "optB88-vdW": [0.0, 0.0, 0.0, 0.0], "spread": [0.0, 0.0, 0.0, 0.0]}, "log10_rate_per_site_per_second_if_it_were_the_only_reaction": {"r²SCAN+rVV10": [4.4, 4.3, 4.3, 4.2], "rev-vdW-DF2": [4.4, 4.3, 4.3, 4.2], "optB88-vdW": [4.4, 4.3, 4.3, 4.2], "spread": [0.0, 0.0, 0.0, 0.0]}}, {"equation": "PhCOOH → C₇H₅O₂* + H*, by C–H scission", "note": "By r²SCAN+rVV10 at 150 °C its H could return within a second, so its rate holds only if that H is carried off.", "vibrations": "calculated and estimated", "over_its_transition_state_from_the_bound_molecule": {"log10_prefactor_per_second_at_250_C": 12.9, "log10_rate_constant_per_second": {"r²SCAN+rVV10": [4.4, 6.0, 7.1, 7.9], "rev-vdW-DF2": [4.7, 6.2, 7.3, 8.1], "optB88-vdW": [4.0, 5.7, 6.8, 7.7], "spread": [0.7, 0.5, 0.5, 0.4]}}, "log10_rate_per_site_per_second_if_it_were_the_only_reaction": {"r²SCAN+rVV10": [4.1, 4.3, 4.3, 4.2], "rev-vdW-DF2": [4.2, 4.3, 4.3, 4.2], "optB88-vdW": [3.8, 4.3, 4.3, 4.2], "spread": [0.4, 0.0, 0.0, 0.0]}}]}, "run_times": ["placing of the adsorbate's starts, by geometry alone: 4 s on 4 vCPUs (AMD EPYC).", "relaxations with a learned potential, and not DFT, 2 runs (79 atoms): 2 to 21 s each on one shared H100.", "anneals by molecular dynamics, and relaxations with a learned potential, and not DFT, 3 runs (79 atoms): 45 to 58 s each on one shared H100.", "search for poses with the learned potential PET-MAD-S 1.6.0 and D3 (79 atoms): 1,009 s on 16 vCPUs (AMD EPYC).", "r²SCAN+rVV10 relaxation, with the learned potential PET-MAD choosing the steps, 9 runs (64 to 79 atoms): 103 to 1,059 s each on 16 vCPUs (AMD EPYC, Intel Xeon).", "r²SCAN+rVV10 single point, with a search for lower electronic states, 10 runs (64 to 79 atoms): 642 to 4,742 s each on 16 vCPUs (AMD EPYC, Intel Xeon).", "r²SCAN+rVV10 relaxation of a molecule in the DFT code, with the learned potential PET-MAD choosing the steps (15 atoms): 28 s on 8 vCPUs (AMD EPYC).", "r²SCAN+rVV10 single point of a molecule in the DFT code, with a search for lower electronic states (15 atoms): 114 s on 8 vCPUs (Intel Xeon).", "search for the step's paths with the learned potential PET-MAD and D3(BJ), 2 runs (79 atoms): 1,715 to 2,538 s each on 16 vCPUs (AMD EPYC).", "r²SCAN+rVV10 search for saddles and their ends in the DFT code, with the learned potential PET-MAD choosing the steps, 2 runs (79 atoms): 2,655 to 3,140 s each on 32 vCPUs (Intel Xeon).", "rev-vdW-DF2 single point of a molecule in the DFT code, with a search for lower electronic states (15 atoms): 95 s on 8 vCPUs (Intel Xeon).", "optB88-vdW single point of a molecule in the DFT code, with a search for lower electronic states (15 atoms): 98 s on 8 vCPUs (Intel Xeon).", "RPBE single point of a molecule in the DFT code, with a search for lower electronic states (15 atoms): 55 s on 8 vCPUs (Intel Xeon).", "rev-vdW-DF2 single point, with a search for lower electronic states, 2 runs (64 to 79 atoms): 224 to 423 s each on 16 vCPUs (AMD EPYC, Intel Xeon).", "optB88-vdW single point, with a search for lower electronic states, 2 runs (64 to 79 atoms): 247 to 550 s each on 16 vCPUs (AMD EPYC, Intel Xeon).", "RPBE single point, with a search for lower electronic states, 2 runs (64 to 79 atoms): 226 to 1,170 s each on 16 vCPUs (AMD EPYC, Intel Xeon).", "rev-vdW-DF2 single points on 3 structures in the DFT code, with a search for lower electronic states, 2 runs (79 atoms): 1,339 to 3,274 s each on 16 vCPUs (Intel Xeon).", "optB88-vdW single points on 3 structures in the DFT code, with a search for lower electronic states, 2 runs (79 atoms): 1,007 to 1,348 s each on 16 vCPUs (AMD EPYC, Intel Xeon).", "RPBE single points on 3 structures in the DFT code, with a search for lower electronic states, 2 runs (79 atoms): 2,752 to 3,320 s each on 16 vCPUs (Intel Xeon).", "r²SCAN+rVV10 force constants by finite differences in the DFT code, 6 runs (79 atoms): 2,061 to 6,158 s each on 16 vCPUs (AMD EPYC, Intel Xeon).", "r²SCAN+rVV10 force constants by finite differences in the DFT code (15 atoms): 1,093 s on 8 vCPUs (Intel Xeon)."]}